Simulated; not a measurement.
{"formula": "Rh5Ir6Zn", "space_group": "Immm", "property": "optical response and colour of a metal", "method": {"name": "r²SCAN", "program": "dft", "known_error": "In our tests on 21 metals, its reflectance near 633 nm missed the measured one by 4 percentage points in the median, but by 19 to 28 in copper, TiN and AuAl₂, and in an earlier test by 38 in VN."}, "notes": ["The spectrum is that of independent particles, without local fields or spin–orbit coupling. The free electrons' damping isn't calculated, but taken as 0.1 eV. The transitions between bands are smeared by 0.1 eV, and their lifetimes, which would smooth peaks and dips, are left out.", "A reflectance is a flat surface's at normal incidence, and the colour is that of its mirror reflection in daylight. They and ε are means over polarisations. The film is free-standing and has that mean ε, and the sunlight is AM1.5G. The sphere is far smaller than the wavelength, and a value for a range is a mean over photon energy.", "The lowest plasmon is taken as the first energy at which ε₁ rises through zero with an ε₂ under 2, or under 5 if that zero is sharp."], "structure": {"cell": {"a": 3.819, "b": 7.65, "c": 11.454}, "sites": [["Rh", "2a", 0, 0, 0], ["Rh", "4i", 0, 0, 0.3336], ["Rh", "4j", 0.5, 0, 0.168], ["Ir", "4h", 0, 0.2545, 0.5], ["Ir", "8l", 0, 0.2489, 0.1669], ["Zn", "2d", 0.5, 0, 0.5]], "relaxed_in": "r²SCAN", "starting_structure": "a calculated one from the Alexandria database"}, "values": {"unscreened_plasma_energy_of_free_electrons_eV": 4.36, "least_unscreened_plasma_energy_over_polarisations_eV": 3.65, "polarisation_of_plasmon_and_onset": "along a", "lowest_plasmon_eV": null, "interband_onset_eV": null, "reflectance_percent": {"450 nm": 75, "550 nm": 78, "633 nm": 79, "650 nm": 79}, "permittivity_at_633_nm": {"ε1": -31, "ε2": 37}, "interband_ε2": {"0.5 eV": 255, "0.75 eV": 159, "1 eV": 109, "1.25 eV": 79, "1.5 eV": 58, "2 eV": 35, "3 eV": 17, "5 eV": 5.2}, "plasmonic_quality_−ε1/ε2_at_633_nm": 0.85, "colour_CIELAB": {"L*": 91, "a*": 0, "b*": 2, "C*": 2}, "sunlight_absorbed_by_an_opaque_piece_percent": 20, "daylight_through_a_10_nm_film_percent": 10, "width_of_hyperbolic_range_eV": 0.0, "absorption_of_a_small_sphere_in_water_um2_per_um3": {"400 to 700 nm": 7.1, "700 to 1350 nm": 1.5}, "mean_interband_ε2_from_800_to_2500_nm": 121}, "ground_state": {"method": "r²SCAN", "program": "dft", "energy_above_hull_meV_per_atom": 67, "magnetic_order": "none"}, "notes_on_the_results": {"notes": ["The free electrons' plasma energy is 4.36 eV (4.8 along a, 4.6 along b and 3.7 along c). The plasmon is given for light polarised along a, where the crystal conducts best. That polarisation's ε₁ first rises through zero at 8.97 eV, but with an ε₂ of 3.1 that is too damped to count as a plasmon. With such a loss a zero counts only if its width is under a fifth of its energy, and this one's width is 7.83 eV. That polarisation has no plasmon up to 24 eV.", "For light polarised along a, the ε₂ of the transitions between bands is already over 1 at 0.3 eV, the lowest energy that is looked at, so no onset is given.", "The absorption of a small sphere of it in water has no strong, clear peak between 0.5 and 5 eV, but rises to 71 μm² per μm³ by 5 eV. The sphere's plasmon needs ε₁ near −3.5 and a small ε₂."]}, "run_times": {"this_property": ["r²SCAN single point with independent-particle optics (12 atoms, 400 k-points, 100-point k-mesh for the optics, 209 bands, k·p interpolation between the k-points): 2.3 min on 4 vCPUs (Intel Xeon)."]}}